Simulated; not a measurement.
{"formula": "C7H6N4S", "space_group": "P-1", "property": "phonon spectrum", "method": {"name": "harmonic phonons by finite displacements in r²SCAN+rVV10", "program": "The DFT code for the forces and phonopy 4.13 for the interpolation, with our own scripts for the force constants and sums", "known_error": "In our tests of r²SCAN on insulators without moments, the highest optical frequency at Γ, without any longitudinal shift, was typically 1.3% from the measured one (91 crystals) and the entropy at 298 K 1.2% (62), with nine in ten within about 6 and 4%, but one soft polar mode was 30% too low."}, "notes": ["The force constants are from frozen waves at 8 distinct wavevectors, on a superlattice that is at least 7 Å across.", "The LO–TO splitting is from Born charges and ε∞ found by perturbation theory with r²SCAN.", "The sums over the modes are given whether or not the crystal survives to each temperature, and leave out anharmonicity and thermal expansion.", "The low modes, which move whole molecules or free atoms against one another, weren't tested against measurement.", "An instability between the calculated wavevectors could be missed, as could a weak one to a uniform strain.", "The Debye temperature is that of a Debye spectrum with the same mean frequency, and can lie far from the usual one, which rests on the sound waves.", "Wavevectors q are in the reciprocal axes of the conventional cell.", "The remaining notes are on the crystal's structure and ground state.", "In a crystal of molecules, the gap in r²SCAN+rVV10 was typically 35 to 45% narrower than by G₀W₀ in our tests."], "caution": "Some of these results are doubtful; see the notes after them.", "values": {"has_imaginary_modes": null, "highest_frequency_cm-1": 3137, "optical_frequencies_at_gamma_cm-1": [50, 51, 51, 57, 66, 68, 71, 88, 100, 109, 112, 122, 148, 160, 164, 207, 209, 212, 213, 232, 241, 245, 248, 272, 272, 288, 292, 368, 369, 437, 437, 447, 449, 494, 496, 541, 541, 570, 570, 593, 595, 627, 628, 635, 635, 677, 677, 751, 751, 865, 868, 909, 912, 953, 955, 994, 996, 1036, 1038, 1043, 1045, 1149, 1152, 1164, 1165, 1246, 1248, 1263, 1264, 1354, 1354, 1396, 1401, 1425, 1429, 1448, 1458, 1460, 1463, 1469, 1471, 1484, 1484, 1494, 1494, 1502, 1503, 1538, 1540, 1593, 1594, 2266, 2268, 3020, 3021, 3026, 3027, 3083, 3083, 3103, 3104, 3121, 3122, 3135, 3137], "frequencies_at_zone_boundary_cm-1": {"q = (0, 1/2, 1/2)": [22, 32, 34, 41, 46, 49, 61, 69, 70, 77, 86, 95, 111, 114, 127, 149, 161, 168, 206, 210, 210, 215, 233, 243, 244, 245, 271, 274, 287, 291, 368, 369, 438, 438, 447, 448, 494, 496, 539, 539, 570, 570, 593, 593, 627, 627, 638, 639, 677, 679, 751, 751, 865, 868, 909, 911, 954, 955, 995, 997, 1036, 1038, 1044, 1045, 1150, 1151, 1164, 1164, 1246, 1248, 1263, 1265, 1355, 1355, 1397, 1403, 1427, 1427, 1452, 1453, 1462, 1463, 1469, 1470, 1486, 1487, 1492, 1496, 1500, 1504, 1540, 1540, 1594, 1594, 2266, 2267, 3020, 3021, 3026, 3027, 3082, 3083, 3103, 3103, 3121, 3122, 3136, 3137], "q = (0, 0, 1/2)": [24, 27, 30, 35, 46, 51, 54, 56, 77, 81, 85, 99, 105, 107, 125, 148, 159, 165, 208, 209, 212, 213, 231, 241, 244, 250, 271, 272, 289, 292, 368, 369, 437, 438, 447, 450, 495, 496, 540, 543, 570, 570, 592, 595, 627, 628, 635, 636, 676, 682, 751, 751, 865, 868, 911, 912, 953, 956, 994, 996, 1036, 1038, 1045, 1046, 1149, 1152, 1164, 1165, 1247, 1248, 1262, 1265, 1354, 1354, 1396, 1401, 1427, 1428, 1452, 1454, 1462, 1463, 1469, 1470, 1483, 1487, 1493, 1495, 1500, 1505, 1540, 1540, 1593, 1593, 2268, 2269, 3020, 3021, 3026, 3027, 3083, 3083, 3103, 3104, 3122, 3122, 3135, 3137], "q = (0, 1/2, 0)": [29, 30, 38, 42, 46, 49, 63, 68, 72, 78, 87, 89, 109, 113, 129, 148, 161, 167, 207, 209, 212, 214, 234, 243, 244, 245, 271, 274, 288, 290, 368, 369, 438, 438, 447, 448, 495, 496, 538, 540, 570, 570, 592, 594, 627, 628, 638, 638, 676, 679, 751, 751, 865, 868, 910, 911, 954, 955, 994, 997, 1036, 1038, 1043, 1045, 1150, 1151, 1163, 1165, 1246, 1248, 1263, 1265, 1355, 1355, 1396, 1403, 1427, 1427, 1448, 1457, 1460, 1463, 1469, 1471, 1485, 1486, 1494, 1496, 1501, 1502, 1539, 1540, 1593, 1595, 2266, 2268, 3020, 3021, 3026, 3027, 3083, 3083, 3103, 3103, 3122, 3122, 3136, 3137], "q = (1/2, 0, 0)": [38, 50, 56, 62, 74, 86, 92, 94, 108, 109, 117, 119, 121, 128, 148, 153, 175, 176, 183, 183, 194, 196, 233, 234, 255, 258, 270, 276, 284, 284, 373, 375, 438, 438, 446, 448, 494, 496, 538, 540, 569, 570, 593, 595, 628, 628, 633, 634, 676, 677, 751, 751, 858, 862, 909, 910, 952, 953, 997, 999, 1039, 1041, 1045, 1046, 1152, 1154, 1164, 1165, 1250, 1250, 1264, 1264, 1351, 1352, 1392, 1394, 1427, 1428, 1450, 1454, 1458, 1463, 1464, 1466, 1469, 1474, 1490, 1492, 1504, 1508, 1540, 1541, 1591, 1592, 2264, 2265, 3021, 3022, 3027, 3027, 3083, 3085, 3104, 3104, 3123, 3123, 3136, 3137], "q = (1/2, 1/2, 1/2)": [39, 52, 58, 66, 78, 88, 93, 97, 107, 108, 116, 121, 121, 136, 139, 154, 173, 178, 185, 185, 194, 198, 233, 233, 253, 256, 274, 277, 282, 282, 373, 375, 438, 438, 446, 447, 494, 497, 536, 538, 569, 569, 592, 595, 628, 628, 634, 635, 676, 677, 751, 752, 858, 862, 909, 910, 952, 952, 996, 1001, 1038, 1043, 1044, 1046, 1152, 1153, 1164, 1165, 1250, 1251, 1264, 1264, 1351, 1351, 1393, 1395, 1426, 1430, 1449, 1454, 1460, 1463, 1464, 1466, 1468, 1473, 1490, 1493, 1503, 1507, 1539, 1542, 1591, 1593, 2264, 2265, 3021, 3022, 3027, 3027, 3083, 3085, 3104, 3104, 3123, 3123, 3136, 3137], "q = (1/2, 0, 1/2)": [43, 46, 55, 65, 76, 86, 90, 95, 108, 109, 114, 119, 122, 132, 146, 152, 172, 178, 182, 185, 194, 196, 233, 234, 256, 256, 270, 277, 282, 286, 374, 374, 438, 438, 446, 448, 494, 497, 538, 540, 569, 570, 594, 594, 628, 628, 633, 634, 675, 678, 751, 752, 858, 862, 910, 910, 952, 953, 995, 1001, 1039, 1041, 1045, 1046, 1152, 1154, 1164, 1165, 1250, 1250, 1264, 1264, 1351, 1352, 1392, 1394, 1427, 1428, 1449, 1455, 1458, 1463, 1464, 1466, 1469, 1475, 1491, 1492, 1503, 1508, 1540, 1541, 1591, 1592, 2263, 2265, 3021, 3022, 3027, 3027, 3083, 3085, 3104, 3104, 3123, 3123, 3136, 3137], "q = (1/2, 1/2, 0)": [47, 49, 60, 60, 82, 87, 91, 96, 108, 109, 116, 119, 121, 136, 137, 156, 175, 177, 183, 186, 195, 197, 233, 233, 253, 256, 273, 278, 280, 283, 374, 374, 437, 438, 446, 447, 494, 496, 535, 539, 569, 569, 593, 595, 628, 628, 634, 636, 676, 677, 751, 752, 859, 862, 909, 910, 952, 952, 997, 1000, 1040, 1041, 1045, 1047, 1152, 1153, 1164, 1165, 1250, 1251, 1263, 1264, 1351, 1351, 1393, 1395, 1425, 1430, 1449, 1455, 1460, 1464, 1464, 1466, 1467, 1473, 1491, 1491, 1504, 1507, 1540, 1542, 1591, 1593, 2264, 2265, 3021, 3022, 3027, 3027, 3083, 3085, 3104, 3104, 3123, 3123, 3136, 3137]}, "dispersion_cm-1": {"(ζ, 0, 0)": {"ζ = 0": [0, 0, 0, 50, 51, 51, 57, 66, 69, 71, 88, 100, 111, 112, 123, 148, 160, "…", 3104, 3121, 3122, 3135, 3137], "ζ = 1/4*": [27, 45, 49, 57, 63, 72, 81, 85, 93, 97, 101, 106, 113, 131, 136, "…", 3104, 3122, 3122, 3135, 3137], "ζ = 1/2": [38, 50, 56, 62, 74, 86, 92, 94, 108, 109, 117, 119, 121, 128, 148, "…", 3104, 3123, 3123, 3136, 3137]}, "(0, ζ, 0)": {"ζ = 0": [0, 0, 0, 50, 51, 51, 57, 67, 69, 71, 88, 100, 111, 112, 125, 148, 160, "…", 3104, 3121, 3122, 3135, 3137], "ζ = 1/4*": [16, 22, 33, 43, 48, 52, 59, 66, 72, 74, 87, 96, 110, 113, 127, "…", 3104, 3121, 3122, 3135, 3137], "ζ = 1/2": [29, 30, 38, 42, 46, 49, 63, 67, 72, 78, 87, 89, 109, 113, 129, "…", 3103, 3103, 3121, 3122, 3135, 3137]}, "(0, 0, ζ)": {"ζ = 0": [0, 0, 0, 50, 51, 51, 57, 66, 68, 71, 88, 100, 109, 112, 123, 148, 160, "…", 3104, 3121, 3122, 3135, 3137], "ζ = 1/4*": [12, 16, 27, 40, 46, 52, 56, 61, 73, 76, 88, 99, 108, 109, 124, "…", 3104, 3121, 3122, 3135, 3137], "ζ = 1/2": [24, 27, 30, 35, 46, 51, 54, 56, 77, 81, 85, 99, 105, 107, 125, "…", 3103, 3104, 3121, 3121, 3135, 3137]}}, "density_of_states": {"bin_width_cm-1": 200, "percent_of_modes": [18, 11, 11, 7, 7, 8, 7, 17, 0, 0, 0, 2, 0, 0, 0, 11]}, "mean_frequency_cm-1": 1037, "mean_frequency_by_element_cm-1": {"C": 839, "H": 1636, "N": 660, "S": 337}, "debye_temperature_of_the_mean_frequency_K": 1990, "widest_gap_cm-1": 751, "branch_groups": [{"branches": 26, "range_cm-1": [0, 258], "kinetic_energy_percent": {"C": 37, "N": 29, "H": 23, "S": 12}}, {"branches": 4, "range_cm-1": [270, 292], "kinetic_energy_percent": {"C": 43, "N": 27, "H": 20}}, {"branches": 2, "range_cm-1": [368, 375], "kinetic_energy_percent": {"C": 47, "N": 43, "H": 11}}, {"branches": 2, "range_cm-1": [437, 439], "kinetic_energy_percent": {"N": 45, "C": 43, "S": 11}}, {"branches": 2, "range_cm-1": [446, 450], "kinetic_energy_percent": {"C": 49, "N": 37, "S": 12}}, {"branches": 2, "range_cm-1": [493, 497], "kinetic_energy_percent": {"C": 73, "N": 16}}, {"branches": 2, "range_cm-1": [535, 543], "kinetic_energy_percent": {"S": 50, "C": 28, "N": 16}}, {"branches": 2, "range_cm-1": [569, 572], "kinetic_energy_percent": {"C": 88, "N": 10}}, {"branches": 2, "range_cm-1": [592, 595], "kinetic_energy_percent": {"C": 47, "N": 30, "H": 17}}, {"branches": 4, "range_cm-1": [627, 639], "kinetic_energy_percent": {"C": 50, "N": 37}}, {"branches": 2, "range_cm-1": [675, 682], "kinetic_energy_percent": {"N": 48, "C": 46}}, {"branches": 2, "range_cm-1": [751, 752], "kinetic_energy_percent": {"C": 91}}, {"branches": 2, "range_cm-1": [858, 868], "kinetic_energy_percent": {"N": 71, "S": 18, "C": 10}}, {"branches": 2, "range_cm-1": [909, 912], "kinetic_energy_percent": {"C": 76}}, {"branches": 2, "range_cm-1": [952, 956], "kinetic_energy_percent": {"C": 47, "N": 45}}, {"branches": 2, "range_cm-1": [994, 1001], "kinetic_energy_percent": {"H": 54, "N": 28, "C": 17}}, {"branches": 4, "range_cm-1": [1036, 1047], "kinetic_energy_percent": {"H": 52, "C": 30, "N": 18}}, {"branches": 2, "range_cm-1": [1149, 1154], "kinetic_energy_percent": {"H": 74, "C": 21}}, {"branches": 2, "range_cm-1": [1163, 1165], "kinetic_energy_percent": {"C": 76, "N": 16}}, {"branches": 2, "range_cm-1": [1246, 1251], "kinetic_energy_percent": {"C": 43, "N": 35, "H": 21}}, {"branches": 2, "range_cm-1": [1262, 1265], "kinetic_energy_percent": {"N": 46, "C": 39, "H": 16}}, {"branches": 2, "range_cm-1": [1351, 1355], "kinetic_energy_percent": {"C": 66, "H": 21, "N": 14}}, {"branches": 2, "range_cm-1": [1392, 1403], "kinetic_energy_percent": {"H": 65, "C": 31}}, {"branches": 2, "range_cm-1": [1425, 1430], "kinetic_energy_percent": {"H": 41, "C": 36, "N": 23}}, {"branches": 12, "range_cm-1": [1448, 1508], "kinetic_energy_percent": {"H": 70, "C": 23}}, {"branches": 2, "range_cm-1": [1538, 1542], "kinetic_energy_percent": {"C": 68, "N": 23}}, {"branches": 2, "range_cm-1": [1591, 1595], "kinetic_energy_percent": {"C": 86, "N": 12}}, {"branches": 2, "range_cm-1": [2263, 2269], "kinetic_energy_percent": {"C": 64, "N": 36}}, {"branches": 4, "range_cm-1": [3020, 3027], "kinetic_energy_percent": {"H": 97}}, {"branches": 2, "range_cm-1": [3082, 3085], "kinetic_energy_percent": {"H": 91}}, {"branches": 2, "range_cm-1": [3103, 3104], "kinetic_energy_percent": {"H": 90}}, {"branches": 2, "range_cm-1": [3121, 3123], "kinetic_energy_percent": {"H": 91}}, {"branches": 2, "range_cm-1": [3135, 3137], "kinetic_energy_percent": {"H": 90}}], "zero_point_energy_meV_per_atom": 192.9, "vibrational_free_energy_meV_per_atom": {"50 K": 193, "100 K": 191, "200 K": 185, "298 K": 174, "600 K": 121, "1000 K": 13}, "vibrational_entropy_J_per_K_mol_atoms": {"50 K": 1.6, "100 K": 4.1, "200 K": 8.5, "298 K": 12.1, "600 K": 21.3, "1000 K": 30.6}, "isochoric_heat_capacity_J_per_K_mol_atoms": {"50 K": 2.5, "100 K": 4.8, "200 K": 7.9, "298 K": 10.4, "600 K": 16.1, "1000 K": 19.9}, "isochoric_specific_heat_at_298_K_J_per_g_K": 1.05, "mean_on_site_force_constant_N_per_m": {"C": 794, "H": 226, "N": 602, "S": 355}, "rms_displacement_along_one_axis_at_298_K_Å": null, "rms_displacement_along_one_axis_at_0_K_Å": null, "rms_displacement_by_axis_at_298_K_Å": null}, "structure": {"cell": {"a": 3.784, "b": 8.569, "c": 11.742, "alpha": 86.89, "beta": 89.66, "gamma": 83.25}, "sites": [["C", "2i", 0.0303, 0.249, 0.2408], ["C", "2i", 0.06, 0.6794, 0.6548], ["C", "2i", 0.0564, 0.0316, 0.8261], ["C", "2i", 0.0744, 0.9047, 0.7444], ["C", "2i", 0.1766, 0.3571, 0.1673], ["C", "2i", 0.3184, 0.3351, 0.0583], ["C", "2i", 0.3461, 0.7699, 0.472], ["H", "2i", 0.2175, 0.9245, 0.1527], ["H", "2i", 0.129, 0.7753, 0.4106], ["H", "2i", 0.186, 0.1303, 0.7905], ["H", "2i", 0.1898, 0.9892, 0.9062], ["H", "2i", 0.5013, 0.867, 0.452], ["H", "2i", 0.4867, 0.3425, 0.5318], ["N", "2i", 0.003, 0.4677, 0.357], ["N", "2i", 0.2064, 0.7864, 0.5861], ["N", "2i", 0.2135, 0.9222, 0.6412], ["N", "2i", 0.4435, 0.3145, 0.9692], ["S", "2i", 0.1757, 0.5296, 0.2375]], "relaxed_in": "r²SCAN+rVV10", "starting_structure": "a measured one from the Crystallography Open Database"}, "ground_state": {"method": "r²SCAN+rVV10", "program": "dft", "energy_above_hull_meV_per_atom": 306, "magnetic_order": "none"}, "notes_on_the_results": {"notes": ["No mode is imaginary at the wavevectors that were calculated. Between them the interpolation dips to 10i cm⁻¹ in a few modes, which is probably its own error.", "The mode of 22 cm⁻¹ at q = (0, 1/2, 1/2) is within the calculation's noise of zero, and so might be imaginary.", "The optical frequencies at Γ are without the shift of the longitudinal modes, which takes none above the highest.", "The zone's boundary is listed only where a wave doubles the cell. The softest mode there has 40% of its kinetic energy on C, 30% on N, 19% on S and 10% on H. H moves furthest.", "The displacements are unsettled and may be far off, and the sums at 50 to 200 K are less sure than the rest, since they rest on the longest waves, which the interpolation makes too soft.", "The dispersion's lines are in the reciprocal axes of the conventional cell, and run from Γ up to the wave that doubles the primitive cell. A point with * is interpolated, which is least sure for the lowest branches, and can make a real mode imaginary. At ζ = 0 the longitudinal modes have their shift for that direction. On a superlattice under 10 Å across, a low mode with * can be off by half or more, as one was in our test of HfVGe. Here the interpolation may well make the lowest modes too soft. Only the lowest and the highest modes are listed, and … stands for the rest.", "The remaining notes are on the crystal's structure and ground state.", "Its volume ends 6% smaller and its cell's c ends 6% shorter than in the measured structure from which it began. The calculation leaves out thermal and zero-point expansion."]}, "run_times": {"this_property": ["r²SCAN+rVV10 single point, 487 runs: from 6 s (36 atoms, 64 k-points) to 67 s (72 atoms, 32 k-points) on 16 vCPUs, summing to 4.1 h.", "r²SCAN DFPT permittivity and Born charges with their ground state (36 atoms, 48 k-points, further k-points of its own for the field's response): 26 s on 16 vCPUs (Intel Xeon).", "phonopy, phonon spectrum and thermal properties from given force constants (36 atoms): 21 s on 4 vCPUs (AMD EPYC).", "phonopy, phonon density of states from given force constants (36 atoms): 8 s on 4 vCPUs (AMD EPYC).", "phonopy, phonon dispersion from given force constants (36 atoms): 2 s on 4 vCPUs (AMD EPYC).", "Together these used 65 vCPU-hours."]}}